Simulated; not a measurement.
{"formula": "BaZr(BO3)2", "space_group": "R-3", "property": "core-level binding energy in X-ray photoemission", "of": {"line": "Zr 3d5/2"}, "method": {"name": "HSE06 without the valence electrons' spin–orbit coupling, with a core electron taken out of one atom in a supercell of 80 atoms, and the valence electrons relaxed (ΔSCF)", "program": "dft", "known_error": "In our tests without moments, this calculation in HSE06 put 15 measured lines of elements past Ti too low by 0.4 to 2.8 eV, so only differences between one element's crystals should be set against measurements."}, "notes": ["The hole leaves the supercell charged. The DFT code adds 0.61 eV for its periodic images, with the electrons' permittivity of 2.9 to 3.4 that it gives in r²SCAN.", "Counted from the valence band's top, an energy tells as much of that top as of the atom's charge, and a spectrum that is counted from the Fermi level would lie higher.", "The energies are the calculation's own, with no measured line to set their scale. In the supercell, the DFT code's search for a lower state of the electrons was off. Satellites, vibrations and surfaces are left out.", "The remaining notes are on the crystal's structure and ground state.", "The gap in r²SCAN is typically 20 to 30% too narrow, by our tests."], "values": {"binding_energy_from_the_valence_band_top_eV": 178.51, "counted_from": "the valence band's top"}, "structure": {"cell": {"a": 5.182, "c": 16.957}, "sites": [["Ba", "3a", 0, 0, 0], ["Zr", "3b", 0, 0, 0.5], ["B", "6c", 0, 0, 0.2384], ["O", "18f", 0.0345, 0.4619, 0.9066]], "relaxed_in": "r²SCAN", "starting_structure": "a calculated one from the Alexandria database"}, "ground_state": {"method": "r²SCAN", "program": "dft", "energy_above_hull_meV_per_atom": 0, "magnetic_order": "none"}, "notes_on_the_results": {"notes": ["The same calculation in plain r²SCAN gives 180.42 eV. Part of that difference is the core's own, and alike in all of the element's crystals."]}, "run_times": {"this_property": ["HSE06 single point (10 atoms, 32 k-points): 7 s on 16 vCPUs (Intel Xeon).", "r²SCAN DFPT permittivity and Born charges with their ground state (10 atoms, 81 k-points, further k-points of its own for the field's response): 8 s on 16 vCPUs (Intel Xeon).", "pydefect, image-charge correction: 2 s on 4 vCPUs (AMD EPYC).", "HSE06 ΔSCF core-level binding energy from a ground state and a spin-polarised core-hole run (80 atoms, 4 k-points): 9.3 min on 16 vCPUs (AMD EPYC).", "r²SCAN single point (10 atoms, 32 k-points): 6 s on 4 vCPUs (Intel Xeon).", "r²SCAN ΔSCF core-level binding energy from a ground state and a spin-polarised core-hole run (80 atoms, 4 k-points): 40 s on 16 vCPUs (Intel Xeon).", "Together these used 2.7 vCPU-hours."]}}